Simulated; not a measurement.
{"formula": "LaFe2GeC", "space_group": "Cmcm", "property": "magnetic ground state among collinear orders", "method": {"name": "r²SCAN", "program": "dft", "known_error": "On metals of V to Ni other than oxides and halides in our tests, it told rightly whether a magnet has a net moment or is an antiferromagnet in 82 of 96, made strong magnets' net moments 14% too large on average, and gave moments to 13 of 22 that have no magnetic order. Its competing phases and elements may have used any of our builds. Put on one zero, their energies agreed within 0.13 meV per atom in nine of ten, but about one magnetic run in fifty ended in another state."}, "notes": ["The moments are spins alone, and a site's is that within a sphere whose radius is about 0.4 of its atom's shortest bond.", "r²SCAN puts the magnetic metals Cr, Fe and Co too low in energy beside many of their compounds, so one that has been made can seem unstable, most of all where that element is among its competing phases.", "Plain r²SCAN's moments in the antiferromagnetic metals that we tested were about right where the measured ones are large, but 1 to 2 μB too high where those are about 2 μB or less. Plain r²SCAN also gives moments, small or large, to many metals that have no magnetic order."], "caution": "Some of these results are doubtful; see the notes after them.", "values": {"magnetic_order": "antiferromagnetic", "kind_of_order_is_decided_in_this_method": true, "net_moment_μB_per_formula_unit": 0.0, "site_moments_μB": {"Fe": [2.32, -2.32]}, "list_of_orders": [{"order": "spins opposed in none of the Fe–Fe pairs at 2.74 Å, none at 2.85 Å and all of the bridged Fe–Fe pairs at 3.86 Å", "energy_meV_per_magnetic_atom": -148}, {"order": "the ground state's order (spins opposed in none of the Fe–Fe pairs at 2.74 Å, all at 2.85 Å and all of the bridged Fe–Fe pairs at 3.86 Å)", "energy_meV_per_magnetic_atom": -117}, {"order": "spins opposed in half of the Fe–Fe pairs at 2.74 Å, all at 2.85 Å and all of the bridged Fe–Fe pairs at 3.86 Å", "energy_meV_per_magnetic_atom": -58}, {"order": "spins opposed in all of the Fe–Fe pairs at 2.74 Å, none at 2.85 Å and all of the bridged Fe–Fe pairs at 3.86 Å", "energy_meV_per_magnetic_atom": -33}, {"order": "parallel spins", "energy_meV_per_magnetic_atom": 0}]}, "structure": {"cell": {"a": 3.936, "b": 11.142, "c": 7.278}, "sites": [["La", "4c", 0, 0.4512, 0.25], ["Fe", "8f", 0, 0.1615, 0.0586], ["Ge", "4c", 0, 0.7298, 0.25], ["C", "4a", 0, 0, 0]], "relaxed_in": "r²SCAN", "starting_structure": "a calculated one from the Alexandria database"}, "ground_state": {"method": "r²SCAN", "program": "dft", "energy_above_hull_meV_per_atom": 109}, "notes_on_the_results": {"notes": ["By their coarse meshes of k-points, the list's energies can be several meV off.", "Spins are opposed in all of the Fe–Fe pairs at 2.79 Å and in none at 2.91 Å.", "This is the lowest state found from 14 collinear starts. The list's distances and energies, per Fe, are from rougher runs with fewer k-points, on the structure relaxed from parallel spins. With the two compared states relaxed and with the full k-points, this state lies 187 meV per Fe below parallel spins. The order that is lowest in the list ends 12.9 meV per Fe above this one. The list leaves out further states, from −57 up."]}}